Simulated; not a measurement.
{"formula": "Na3Ag5Br8", "space_group": "R-3m", "property": "orbital make-up of the electronic states", "method": {"name": "r²SCAN+rVV10, with Löwdin's projections of the states", "program": "our DFT code", "known_error": "In our tests on 61 crystals, our DFT code and VASP agreed within 0.05 eV on a centre and 1 point on a share nine times in ten, but another choice of orbitals often changes a share by 10 to 60% of itself, and typically moves a centre by 0.1 eV, or by 0.3 for an early metal's d and 0.7 for a metal's p."}, "notes": ["Our DFT code projects the states on free atoms' orbitals, made orthogonal by Löwdin's method, and our own script averages over energy, so counts and shares are approximate.", "A shell's centre is the mean energy of the middle 80% of its filled states, over all its element's atoms, and its marks are the means around their 10% and 90% points. Its count includes its share of the bonds, so a formally empty shell has one too.", "Energies are from the valence-band top, and states are counted down to −12 eV, or −17 for Br 4p. A shell may have gaps between its marks, so its centre is a mean and needn't be a level. Weight in a distant band can pull a mark far out, and the centre too.", "The shares of the highest filled and the lowest empty state are means over any states that are degenerate with them. Those within 0.3 eV can differ, since a flatter band nearby can outweigh that state.", "These states are calculated without spin–orbit coupling, which would split Br 4p.", "The remaining notes are on the crystal's structure and ground state.", "r²SCAN+rVV10 puts Cu's and Ag's filled d levels too high, so such a compound's gap is typically 1 to 2 eV too narrow, and can close."], "caution": "Some of these results are doubtful; see the notes after them.", "structure": {"cell": {"a": 8.222, "c": 19.924}, "sites": [["Na", "9d", 0.5, 0, 0.5], ["Ag", "3a", 0, 0, 0], ["Ag", "3b", 0, 0, 0.5], ["Ag", "9e", 0.5, 0, 0], ["Br", "6c", 0, 0, 0.2517], ["Br", "18h", 0.1652, 0.8348, 0.5849]], "relaxed_in": "r²SCAN+rVV10", "starting_structure": "a calculated one from the Alexandria database"}, "values": {"filled_shells": {"Ag 4d": {"electrons_per_atom": 9.9, "centre_eV": -2.44, "lower_mark_eV": -3.8, "upper_mark_eV": -1.0}, "Br 4p": {"electrons_per_atom": 5.6, "centre_eV": -2.81, "lower_mark_eV": -4.2, "upper_mark_eV": -0.8}}, "shares_within_0.3_eV_of_the_valence_band_top_percent": {"Br 4p": 58, "Ag 4d": 42, "the rest": 1}, "shares_within_0.3_eV_of_the_conduction_band_bottom_percent": {"Br 4p": 4, "the rest": 96}, "shares_of_the_highest_filled_state_percent": {"Br 4p": 59, "Ag 4d": 41}, "shares_of_the_lowest_empty_state_percent": {"the rest": 100}}, "ground_state": {"method": "r²SCAN+rVV10", "program": "our DFT code", "energy_above_hull_meV_per_atom": 13, "magnetic_order": "none"}, "notes_on_the_results": {"notes": ["The rest of the states lies in shells that aren't named, such as most elements' outer s, or in no orbital, as between the atoms. At the conduction-band bottom it is so large that the named shells are a poor description. Most metals' empty p shells aren't projected on, so their neighbours' counts and shares take in part of that weight."]}, "run_times": {"this_property": ["Our DFT code, r²SCAN+rVV10 single point with density of states (16 atoms, 4×4×4 k-mesh, 9×9×9 k-mesh for the density of states): 46 s on 16 vCPUs (Intel Xeon)."]}}